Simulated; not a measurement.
{"formula": "CuFeF5", "space_group": "P-1", "property": "refractive index and optical absorption", "method": {"name": "r²SCAN+U by independent particles, moved to HSE06's gap, without excitons, local fields, phonons or spin–orbit coupling", "program": "dft", "known_error": "We have no test on magnets, and in our tests on 54 other crystals with direct gaps over 1.2 eV, it missed the refractive index measured below the gap by 3% on average."}, "notes": ["The onsets share the error of HSE06's gap. In our tests on 44 magnetic insulators of 3d metals, HSE06 missed the measured gap, mostly an edge of absorption, by 0.7 eV on average, and was usually too wide.", "The remaining notes are on the crystal's structure and ground state.", "r²SCAN+U can choose the wrong magnetic order, or give one to a crystal that really has none."], "caution": "Some of these results are doubtful; see the notes after them.", "values": {"refractive_index_at_long_wavelengths": 1.54, "electronic_permittivity": 2.38, "refractive_index_at_589_nm": 1.56, "refractive_index_at_589_nm_by_polarisation": {"at 42° from a": 1.49, "at 42° from b": 1.57, "at 35° from c": 1.61}, "birefringence_at_long_wavelengths": 0.106, "birefringence_at_589_nm": 0.117, "abbe_number": 43, "onset_of_direct_absorption_at_1_per_μm_eV": 5.4, "onset_above_band_gap_eV": 0.37, "onset_of_direct_absorption_at_10_per_μm_eV": 5.73, "direct_absorption_at_589_nm_per_μm": 0, "efficiency_of_an_ideal_solar_cell_0.5_μm_thick_by_direct_absorption_percent": 0.0}, "structure": {"cell": {"a": 3.839, "b": 4.942, "c": 5.218, "alpha": 93.31, "beta": 104.42, "gamma": 108.11}, "sites": [["Cu", "1a", 0, 0, 0], ["Fe", "1g", 0, 0.5, 0.5], ["F", "1h", 0.5, 0.5, 0.5], ["F", "2i", 0.0638, 0.8186, 0.3024], ["F", "2i", 0.2162, 0.7635, 0.835]], "relaxed_in": "r²SCAN+U (U = 2.5 eV on Fe)", "starting_structure": "a calculated one, made by putting other elements into a structure from the Materials Project or the Crystallography Open Database and relaxing it with the learned potential PET-OMat"}, "ground_state": {"method": "r²SCAN+U", "program": "dft", "energy_above_hull_meV_per_atom": 25, "magnetic_order": "antiferromagnetic"}, "notes_on_the_results": {"notes": ["Every transition is moved up by 2.80 eV, which makes the least direct gap 5.08 eV, as in HSE06. The band gap in HSE06 is 5.03 eV, and without phonons nothing is absorbed between the two.", "The transition across r²SCAN+U's least direct gap is forbidden or nearly so: its Kane energy 2|p|²/m is under 0.01 eV. No transition at that point up to 3.0 eV higher has a mean Kane energy of 1 eV.", "Direct absorption that is under 1 per μm, but can still matter in a thick piece, begins at the least direct gap of 5.08 eV.", "Some polarisation reaches 1 per μm at 5.11 eV, and at 5.69 eV all of them do, a spread of 0.58 eV. The first polarisation lies at 39° from c and the last at 27° from a, 66° apart. In between, the strongest absorption falls back to 0.58 per μm, at 5.31 eV.", "Up to 12 eV, the mean ε₂, smoothed, has 5 peaks, of which the lowest in energy and the most prominent are 0.89 at 6.2 eV, 2.4 at 6.7 eV, 2.0 at 7.2 eV and 2.8 at 8.4 eV.", "The shift exceeds the gap that it corrects, so the strength of the absorption near the edge is uncertain. Where that absorption is strong, the index is uncertain too, even at long wavelengths. In a magnet one shift for all transitions is crude, and those within an ion's own shell, which colour many such crystals, are missing.", "The remaining notes are on the crystal's structure and ground state.", "The crystal has moments on Cu, which has no U, and in our tests on such compounds the gap in r²SCAN+U was typically a third of HSE06's."]}, "run_times": {"this_property": ["HSE06 single point with band energies (14 atoms, 48 k-points, bands at 6 k-points, spin-polarised): 76 s on 16 vCPUs (AMD EPYC).", "r²SCAN+U single point with independent-particle optics, 2 runs (14 atoms, 240 k-points, spin-polarised): 56 s (1 k-point for the optics, 30 empty bands) and 15 min (51 empty bands) on 16 vCPUs (AMD EPYC).", "Together these used 4.6 vCPU-hours."]}}